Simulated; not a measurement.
{"formula": "Yb2BeSi3", "space_group": "Fmmm", "property": "relaxed structure and formation energy", "method": {"name": "r²SCAN", "program": "our DFT code", "known_error": "On alloys and other crystals with few anions or none in our tests, it missed measured formation enthalpies by 0.05 eV per atom and volumes by 1.5% on average. Its competing phases and elements may have used any of our builds. Put on one zero, their energies agreed within 0.13 meV per atom in nine of ten, but about one magnetic run in fifty ended in another state."}, "notes": ["A learned potential took the relaxation's first steps, and DFT finished it. No distortion of lower symmetry was looked for, except any that an order of spins or orbitals brings, so the crystal may be unstable against one.", "The hull is built from a list of measured and predicted phases of these elements, in the same method. Most of those were relaxed by a learned potential and then loosely by DFT, which in a few left the potential's cell as it was.", "The states at the Fermi level are averaged over about 0.1 eV.", "A label such as Yb1 counts that element's sites, in the structure's order.", "The formation energy is relative to fcc Yb, hcp Be and diamond Si.", "Our list of phases has no other structure of this formula, so none was compared.", "r²SCAN binds trivalent Yb too weakly, by about 0.6 eV for each Yb atom beyond its usual error, and divalent YbCl₂ by 0.4, in our tests against measurement. It also puts Yb's filled 4f levels too high, which narrows the gap of a compound of divalent Yb or closes it."], "structure": {"cell": {"a": 7.81, "b": 8.162, "c": 13.53}, "sites": [["Yb", "8f", 0.25, 0.25, 0.25], ["Yb", "8h", 0, 0.2439, 0], ["Be", "8i", 0, 0, 0.3333], ["Si", "8i", 0, 0, 0.1721], ["Si", "16n", 0.2396, 0, 0.4139]], "relaxed_in": "r²SCAN", "before_relaxation": {"source": "a guess, made by putting other elements into another crystal's structure, and relaxing or resizing it with learned potentials", "space_group": "Fmmm", "cell": {"a": 7.783, "b": 8.096, "c": 13.485}, "sites": [["Yb", "8f", 0.25, 0.25, 0.25], ["Yb", "8h", 0, 0.2447, 0], ["Be", "8i", 0, 0, 0.3336], ["Si", "8i", 0, 0, 0.1725], ["Si", "16n", 0.2406, 0, 0.4139]]}}, "values": {"formation_energy_eV_per_atom": -0.618, "energy_above_hull_meV_per_atom": 0, "cohesive_energy_eV_per_atom": 4.26, "band_gap_eV": 0.0, "states_at_fermi_level_per_eV_per_atom": 0.53, "unenhanced_sommerfeld_coefficient_mJ_per_K2_per_mol_of_atoms": 1.26, "density_g_per_cm3": 6.77, "volume_Å3_per_atom": 17.97, "magnetic_order": "none", "formation_energy_with_spin_orbit_eV_per_atom": -0.63, "band_gap_with_spin_orbit_eV": 0.0, "states_at_fermi_level_with_spin_orbit_per_eV_per_atom": null, "dimensions_of_bonding": 3, "is_polar": false, "nearest_neighbours_Å": {"Be–Si": 2.17, "Yb–Si": 3.01}, "neighbours": {"Yb1": "8 Si at 3.01 Å and 4 Be at 3.04 Å", "Yb2": "10 Si (4 at 3.04, 2 at 3.06 and 4 at 3.08 Å) and 2 Be at 3.08 Å", "Be": "3 Si (2 at 2.17 and 1 at 2.18 Å) and 6 Yb (4 at 3.04 and 2 at 3.08 Å)", "Si1": "1 Be at 2.18 Å, 2 Si at 2.34 Å and 6 Yb (4 at 3.01 and 2 at 3.06 Å)", "Si2": "1 Be at 2.17 Å, 2 Si at 2.33 and 2.34 Å and 6 Yb (2 at 3.01, 2 at 3.04 and 2 at 3.08 Å)"}, "shortest_distances_of_other_pairs_Å": {"Yb–Yb": 3.91}, "lowest_mixture_of_other_formulas": [{"formula": "Yb3Be2Si4", "space_group": "C2/m", "share_of_atoms": 0.75, "formation_energy_eV_per_atom": -0.602, "structure_is_by_analogy": true}, {"formula": "YbSi2", "space_group": "I4_1/amd", "share_of_atoms": 0.25, "formation_energy_eV_per_atom": -0.557, "structure_is_from": "the Materials Project"}], "energy_above_that_mixture_meV_per_atom": -27}, "notes_on_the_results": {"notes": ["The values with spin–orbit coupling rest on a further run, with no atom moved. All the others leave it out. In our tests on six compounds, our DFT code and VASP differed by 0.01 eV per atom on average in the coupling's effect on the formation energy. The states vary steeply with energy near the Fermi level, so their average can be far from the density at that level itself.", "The relaxed crystal is itself among the listed phases, one built by analogy with a form of Ba₂BeSi₃.", "No lower state came from starting with parallel or opposed spins."]}, "run_times": {"relaxation_and_ground_state": ["The learned potential PET-MAD, first guess at the structure, which DFT may not use (12 atoms): 8 s on 4 vCPUs (Intel Xeon).", "Our DFT code, r²SCAN single point, 7 runs (12 atoms): from 13 s (192 k-points, light settings) to 26 s (36 k-points, spin-polarised) on 4 vCPUs (Intel Xeon), summing to 2.4 min.", "Our DFT code, r²SCAN single point, 4 runs (spin-polarised, light settings): from 13 s to 24 s (both of those: 24 atoms, 96 k-points) on 16 vCPUs (Intel Xeon), summing to 73 s.", "Our DFT code, r²SCAN relaxation, 2 runs (12 atoms): 14 s (189 k-points, 6 steps) and 16 s (192 k-points, 4 steps) on 16 vCPUs (Intel Xeon).", "Our DFT code, r²SCAN single point (12 atoms, 147 k-points, spin-polarised, light settings): 90 s on 4 vCPUs (Intel Xeon).", "Our DFT code, r²SCAN single point with band energies (12 atoms, 200 k-points, bands at 193 k-points): 17 s on 16 vCPUs (Intel Xeon).", "Our DFT code, r²SCAN single point with density of states (12 atoms, 75 k-points, 600-point k-mesh for the density of states): 9 s on 16 vCPUs (Intel Xeon).", "Our DFT code, r²SCAN+SOC single point with density of states (12 atoms, 75 k-points, 600-point k-mesh for the density of states): 28 s on 16 vCPUs (Intel Xeon).", "Together these used 58 vCPU-minutes."]}}